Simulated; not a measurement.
{"formula": "Sr2AuNpS5", "space_group": "Cmc2_1", "property": "relaxed structure and formation energy", "method": {"name": "r²SCAN", "program": "dft", "known_error": "On compounds of Pa to Cm in our tests, with or without rVV10, it missed over 50 measured formation enthalpies by 0.07 to 0.08 eV per atom and 147 volumes by 2.2% on average."}, "notes": ["A learned potential took the relaxation's first steps, and DFT finished it. No distortion of lower symmetry was looked for, except any that an order of spins or orbitals brings, so the crystal may be unstable against one.", "The values with spin–orbit coupling rest on a further run, with no atom moved and the spins started along c. All the others leave it out. With Pa to Cm we haven't tested the coupling's effect on the formation energy against measurement, and it can differ much between functionals and between programs.", "The hull is built from a list of measured and predicted phases of these elements, in the same method. Most of those were relaxed by a learned potential and then loosely by DFT, which in a few left the potential's cell as it was.", "In our tests the cohesive energies of 22 transition metals missed by 0.4 eV per atom on average, and a compound carries its elements' errors in proportion.", "In our tests the cohesive energies of Th to Cm missed by up to 1 eV per atom.", "The states at the Fermi level are averaged over about 0.1 eV.", "A label such as Sr1 counts that element's sites, in the structure's order.", "Our list of phases has no other structure of this formula, so none was compared.", "A partly filled 5f shell has several states in r²SCAN, and a calculation can end in one that is up to 0.1 eV per atom above the lowest, with another gap and another ranking of the magnetic orders.", "The moments on neptunium are the spins alone, without the orbital moment, which opposes the spin and is usually as large or larger. The real moments on neptunium, and their order, may be quite different, or they may vanish.", "Neptunium has no stable isotope, so this crystal is radioactive.", "r²SCAN can give a metal moments that are too large, or that the real one lacks, and can choose the wrong order."], "caution": "Some of these results are doubtful; see the notes after them.", "values": {"formation_energy_eV_per_atom": -1.683, "energy_above_hull_meV_per_atom": 77, "cohesive_energy_eV_per_atom": 4.59, "band_gap_eV": 0.0, "states_at_fermi_level_per_eV_per_atom": 0.23, "unenhanced_sommerfeld_coefficient_mJ_per_K2_per_mol_of_atoms": 0.55, "density_g_per_cm3": 5.88, "volume_Å3_per_atom": 24.16, "magnetic_order": "antiferromagnetic", "kind_of_order_is_decided_in_this_method": false, "net_moment_μB_per_formula_unit": 0.0, "formation_energy_with_spin_orbit_eV_per_atom": -1.648, "band_gap_with_spin_orbit_eV": 0.0, "states_at_fermi_level_with_spin_orbit_per_eV_per_atom": 0.34, "dimensions_of_bonding": 3, "is_polar": true, "nearest_neighbours_Å": {"Au–S": 2.35, "Np–S": 2.65, "Sr–S": 3.02}, "neighbours": {"Sr1": "8 S at 3.04 to 3.32 Å", "Sr2": "8 S (7 at 3.02 to 3.16 and 1 at 3.62 Å) [1 more S at 4.18 Å]", "Au": "4 S (1 at 2.35, 2 at 2.39 and 1 at 3.05 Å) [AuS₃ trigonal plane; 1 more S at 3.38 Å]", "Np": "6 S at 2.65 to 2.75 Å [NpS₆ octahedron, angles 85 to 97°]", "S1": "2 Au at 2.39 Å (112° apart), 1 Np at 2.75 Å and 2 Sr at 3.32 and 3.62 Å", "S2": "2 Np at 2.71 Å (94° apart) and 3 Sr (1 at 3.15 and 2 at 3.16 Å)", "S3": "2 Np at 2.72 Å (93° apart), 1 Au at 3.05 Å and 3 Sr (1 at 3.14 and 2 at 3.27 Å)", "S4": "1 Np at 2.65 Å and 4 Sr (2 at 3.04 and 2 at 3.07 Å)", "S5": "1 Au at 2.35 Å and 4 Sr (2 at 3.02 and 2 at 3.06 Å)"}, "shortest_distances_of_other_pairs_Å": {"Au–Np": 3.57, "Sr–Au": 3.81, "Sr–Sr": 3.96, "Au–Au": 3.96, "Np–Np": 3.96}, "lowest_mixture_of_other_formulas": [{"formula": "SrNp2S5", "space_group": "P2_1/c", "share_of_atoms": 0.444, "formation_energy_eV_per_atom": -2.049, "structure_is_by_analogy": true}, {"formula": "SrS", "space_group": "Fm-3m", "share_of_atoms": 0.333, "formation_energy_eV_per_atom": -2.464, "structure_is_from": "the Materials Project"}, {"formula": "AuS", "space_group": "C2/m", "share_of_atoms": 0.222, "formation_energy_eV_per_atom": -0.126, "structure_is_from": "our own calculations"}], "energy_above_that_mixture_meV_per_atom": 77}, "structure": {"cell": {"a": 3.962, "b": 17.618, "c": 12.456}, "sites": [["Sr", "4a", 0, 0.1175, 0], ["Sr", "4a", 0, 0.1255, 0.3643], ["Au", "4a", 0, 0.4635, 0.239], ["Np", "4a", 0, 0.1991, 0.6753], ["S", "4a", 0, 0.0461, 0.6325], ["S", "4a", 0, 0.2951, 0.0272], ["S", "4a", 0, 0.3016, 0.3255], ["S", "4a", 0, 0.3493, 0.6795], ["S", "4a", 0, 0.498, 0.9199]], "relaxed_in": "r²SCAN", "before_relaxation": {"source": "a calculated one from the Alexandria database", "space_group": "Cmc2_1", "cell": {"a": 4.037, "b": 17.518, "c": 12.397}, "sites": [["Sr", "4a", 0, 0.1088, 0], ["Sr", "4a", 0, 0.1192, 0.3671], ["Au", "4a", 0, 0.4427, 0.2505], ["Np", "4a", 0, 0.2056, 0.669], ["S", "4a", 0, 0.0615, 0.6346], ["S", "4a", 0, 0.2878, 0.0261], ["S", "4a", 0, 0.2957, 0.3131], ["S", "4a", 0, 0.3543, 0.6795], ["S", "4a", 0, 0.4967, 0.9252]]}}, "notes_on_the_results": {"notes": ["Through its 8 S, Sr1 shares faces with 3 Sr, edges with 3 Sr, 2 Au and 3 Np, and corners with 4 Sr, 2 Au and 3 Np. Through its 8 S, Sr2 shares faces with 3 Sr and 1 Np, edges with 3 Sr and 2 Np, and corners with 4 Sr, 5 Au and 2 Np. Through its 4 S, Au shares edges with 2 Sr and 2 Np, and corners with 7 Sr and 2 Au (Au–S–Au 112°). Through its 6 S, Np shares a face with 1 Sr, edges with 5 Sr, 2 Au and 2 Np, and corners with 5 Sr.", "The formation energy is relative to fcc Sr (ferromagnetic in r²SCAN, unlike the real metal; the moments lower that metal by about 8 meV per Sr atom), fcc Au, α-Np and orthorhombic S₈.", "The magnetic order is undecided, since the states that were compared may fill their orbitals differently.", "Its electrons could fill whole bands, but these overlap the next by at least 0.79 eV. r²SCAN puts the filled 5f levels of neptunium too high and the empty ones too low, which can close a gap."]}, "run_times": {"relaxation_and_ground_state": ["The learned potential PET-OMat, first guess at the structure, which DFT may not use (18 atoms): 12 s on 4 vCPUs (Intel Xeon).", "r²SCAN single point, 2 runs (18 atoms): 2.8 min (80 k-points, light settings) and 5.8 min (24 k-points, spin-polarised) on 4 vCPUs (Intel Xeon).", "r²SCAN single point, 12 runs (spin-polarised): from 2.9 min (36 atoms, 40 k-points, light settings) to 28 min (18 atoms, 240 k-points) on 16 vCPUs, summing to 2.1 h.", "r²SCAN relaxation, 4 runs (spin-polarised): from 7.0 min (18 atoms, 120 k-points, 2 steps) to 17 min (18 atoms, 240 k-points, 7 steps) on 16 vCPUs (Intel Xeon), summing to 53 min.", "r²SCAN relaxation (18 atoms, 120 k-points, spin-polarised, 2 steps): 8.5 min on 32 vCPUs (Intel Xeon).", "r²SCAN single point with band energies (18 atoms, 240 k-points, bands at 157 k-points, spin-polarised): 8.3 min on 16 vCPUs (AMD EPYC).", "r²SCAN single point with density of states (18 atoms, 81 k-points, 648-point k-mesh for the density of states, spin-polarised): 10 min on 16 vCPUs (Intel Xeon).", "r²SCAN+SOC single point with density of states (18 atoms, 81 k-points, 648-point k-mesh for the density of states): 93 min on 16 vCPUs (Intel Xeon).", "Together these used 82 vCPU-hours."]}}